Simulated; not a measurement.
{"formula": "La2Be2GeO7", "space_group": "P-42_1m", "property": "large polarons", "method": {"name": "r²SCAN, by Fröhlich's model and Feynman's solution of it, from the band masses, the Born charges and the vibrations at Γ", "program": "dft", "known_error": "In our tests on six simple semiconductors and halides, the electrons' coupling lay within 20% of the value that follows from measurements in five (listed by Devreese, arXiv:cond-mat/0004497) and was half of it in CuCl (whose measured phonon we took from memory), and holes, edges of d or f bands and compounds of Pb, Bi or Po weren't tested."}, "notes": ["Masses are in electron masses, at the polar phonons' energy from each band edge, and α is the Fröhlich coupling. The model leaves out short-range forces, which can trap a carrier whatever its α.", "The remaining notes are on the crystal's structure and ground state.", "The gap in r²SCAN is typically 20 to 30% too narrow, by our tests."], "caution": "Some of these results are doubtful; see the notes after them.", "structure": {"cell": {"a": 7.682, "c": 4.959}, "sites": [["La", "4e", 0.1608, 0.6608, 0.498], ["Be", "4e", 0.3672, 0.8672, 0.0372], ["Ge", "2a", 0, 0, 0], ["O", "2c", 0, 0.5, 0.8357], ["O", "4e", 0.3577, 0.8577, 0.7191], ["O", "8f", 0.077, 0.1735, 0.803]], "relaxed_in": "r²SCAN", "starting_structure": "a measured one from the Crystallography Open Database"}, "values": {"electron_frohlich_coupling": 2.18, "electron_polaron_binding_meV": 148, "electron_polaron_mass_m_e": 0.9, "hole_frohlich_coupling": 4.61, "hole_polaron_binding_meV": 326, "hole_polaron_mass_m_e": 9.2, "mean_longitudinal_polar_phonon_meV": 66}, "ground_state": {"method": "r²SCAN", "program": "dft", "energy_above_hull_meV_per_atom": 0, "magnetic_order": "none"}, "notes_on_the_results": {"notes": ["ε∞ is 3.66 and ε₀ is 12.7, and 1/ε∞ − 1/ε₀, as a mean over directions, is 0.194. The longitudinal polar modes that screen most lie between 32 and 119 meV. One mean stands for them only roughly.", "Electrons, at Γ: the conductivity mass is 0.59, and α uses ⟨√m⟩² = 0.57. Summed over the polar modes, α is 2.18, and with a mean phonon of 66 meV the length √(ħ/2mω) is 10.1 Å. The polaron is bound by 148 meV, and its mass is 0.90.", "Holes, at Γ: the conductivity mass is 2.8, and α uses ⟨√m⟩² = 2.6. Summed over the polar modes, α is 4.61, and with a mean phonon of 66 meV the length √(ħ/2mω) is 4.8 Å. The polaron is bound by 326 meV, and its mass is 9.2. So heavy a carrier, with so short a length, may really be a small polaron, which this model doesn't describe.", "Each band within 0.12 eV of an edge is calculated out to 0.4 Å⁻¹ from it, and interpolated smoothly between the calculated directions. The conductivity mass is from the carriers' mean squared speed in those bands, by Boltzmann's weights. Their kT is set to two fifths of the phonons' energy, so that a parabolic band's current would be carried at that energy.", "For the coupling and the range of masses, a band is taken as a parabola in each direction, which understates α and the polaron's mass where it flattens further out. Where it doesn't reach the phonons' energy, the parabola is fitted where it comes nearest to that, and is rough. In the coupling, a split-off band counts by its Boltzmann factor at 300 K, or is left out if it's over 0.04 eV away and flat in some direction. A polaron's mass is the conductivity mass times the factor that Feynman's whole solution gives for the ellipsoid that best fits its band."]}, "run_times": {"this_property": ["r²SCAN DFPT Γ-point phonons, permittivity and Born charges with their ground state (24 atoms, 45 k-points, further k-points of its own for the field's response): 57 s on 16 vCPUs (AMD EPYC).", "r²SCAN single point with band energies (24 atoms, 45 k-points, bands at 49 k-points): 14 s on 16 vCPUs (AMD EPYC).", "Together these used 19 vCPU-minutes."]}}